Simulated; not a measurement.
{"fragment": "NH2NH", "formula": "H3N2", "covered_by": "(MeCp)*, 3 in the cell, or 1.7 a nm²", "abbreviations": {"MeCp": "methylcyclopentadienyl, C6H7"}, "face": "Rh(211)", "about": "Part of a network of reactions for the thermal atomic layer deposition of Rh on itself. The slab was cut from the crystal at rev-vdW-DF2's lattice (a = 3.811 Å), and is 8.4 Å thick, with its lowest 50% of atoms held. It has (111) terraces three atoms wide, between (100) steps. In rev-vdW-DF2's tests of this slab with Cl, CO and an adatom, a finer k-mesh than the energies' moved an energy of adsorption by up to 0.02 eV (1.3%), a wider cell (where the site was the same) by 0.006 eV (0.4%), and more held layers by 0.03 eV (1.7%), where the percentages are of those energies' mean size. The clean slab has no moment in rev-vdW-DF2, but r²SCAN+rVV10 has a magnetic state that is 2 meV an atom lower, which isn't used.", "method": "Plane-wave PAW DFT in our DFT code. rev-vdW-DF2 made the structures and vibrations, from starts that learned potentials proposed, and r²SCAN+rVV10, optB88-vdW and RPBE are single points on those structures. optB88-vdW is close kin to rev-vdW-DF2, so their agreement shows little. RPBE has no dispersion, so it binds large fragments too weakly, to the slab and to each other. A star marks what is adsorbed. Energies are electronic, with no zero-point energy unless they say so. PET-MAD ran with D3 dispersion. The slab is Rh120, with its lowest 60 atoms held, in a cell of 1.78 nm² by 25 Å, with a dipole correction. Its k-mesh is 2×2 shifted for structures and 2×2 shifted for energies, which are extrapolated from a Gaussian smearing of 0.2 eV. Each energy had a search for lower electronic states. rev-vdW-DF2's also tested for a magnet, and the other methods have spin only where it found one. In a bond or a structure the slab's atoms are marked (s) and the layer's (l), and z is from the slab's highest atom under the layer alone. Atoms count as bonded within 1.22 times the sum of their covalent radii plus 0.1 Å, and hollows of different stacking aren't told apart. Wavenumbers are with the slab held still, so by the reduced mass the stretch of a bond to one of its atoms is too low, by up to about half where that atom is much the lighter. The layer is held still too, so the stretch of a heavy atom's bond to one of its light atoms can be several times too low. The layer's copies are spectators, and whatever the equation names is added to them. Every structure has that same count, which stay whole on the slab but are arranged anew, and its energy is taken against the layer alone, as its own search arranged it, which needn't be the lowest way. What is added can squeeze the spectators into the rest of a small cell, which can cost more than on a wide face at this coverage. Only a metal atom that is added, bare or in a complex, may bond to spectators, and not if one of its ligands is their like. Any other bond to one counts as another species, and so as another step. Whether such a layer would form, or last at a process's temperature, isn't tested here.", "the_layer_alone_in_rev-vdW-DF2": {"copies_by_their_bonds": {"C to 1 Rh (×5)": 3}}, "known_errors": ["Against 9 binding energies of H, O and small molecules on Ru, Rh and Ir, derived from measurements, the mean absolute error was 0.33 eV (29% of the mean size) in rev-vdW-DF2, 0.49 (43%) in r²SCAN+rVV10, 0.33 (29%) in optB88-vdW and 0.29 (25%) in RPBE. In rev-vdW-DF2, all of them were too strong. RPBE's error is mostly that of NH₃ and two alkanes, which it binds too weakly or not at all. In rev-vdW-DF2, 7 differences between them of over 0.2 eV (0.61 on average) were 25% off, and 100% had the right sign. So rev-vdW-DF2 missed our pass mark (0.2 eV and 25%, with differences under 50% off and 85% right in sign). Trends between faces are barely tested. No measured case had a halogen, a precursor or a large ligand, or was on Mo or a compound.", "That check is of clean faces. Among spectators only two values were checked, water's binding among O on Ru and CO's barrier to burning among O on Rh (with 0.44 of a layer, against the measured 0.5), and the mean absolute error was 0.18 eV (20% of the mean size) in rev-vdW-DF2, 0.33 (37%) in r²SCAN+rVV10, 0.18 (21%) in optB88-vdW and 0.27 (30%) in RPBE. These are too few for a pass.", "A lower arrangement may exist. A fragment that is no step's reactant has seldom had such a start.", "Of 161 random states and tops on covered faces, a search twice as long from another seed found one lower by over 0.1 eV for 29 (18%), by 1.12 eV at most, and only a higher one for 25. It found one for 1 of the 2 that had none.", "In 14 random cases with no spin in the narrower cells, VASP's r²SCAN+rVV10 gave the saddles' heights over their two ends within 0.008 eV of this program's on average (1.0% of their mean size), and 0.04 eV at worst."], "search": "The learned potential PET-MAD relaxed 66 starts, and then 32 changes to the lowest. Another learned potential relaxed the lowest again. DFT relaxed 4 of the proposed structures.", "reaction": "2 NH3(g) → NH2NH* + 1.5 H2(g)", "its_energy_eV": {"covered": {"rev-vdW-DF2": 0.55, "r²SCAN+rVV10": 0.6, "optB88-vdW": 0.5, "RPBE": 1.34, "range": "0.84 eV, 112% of their mean size (0.10 eV without RPBE)", "signs": "agree"}, "clean": {"rev-vdW-DF2": 0.3, "r²SCAN+rVV10": 0.29, "optB88-vdW": 0.32, "RPBE": 1.3}}, "rise_from_the_clean_face_eV": {"rev-vdW-DF2": 0.24, "r²SCAN+rVV10": 0.3, "optB88-vdW": 0.19, "RPBE": 0.05, "range": "0.25 eV, 128% of their mean size (0.11 eV without RPBE)", "signs": "agree"}, "in_rev-vdW-DF2": {"bonded": "N to 2 Rh", "bonded_on_the_clean_face": "N to 2 Rh; N to 1 Rh", "bonds_to_the_slab_Å": {"N1–Rh(s)": [2.05, 2.05]}, "own_bonds_Å": {"N1–H2": 1.03, "N1–N3": 1.43, "N3–H4": 1.03, "N3–H5": 1.03}, "bader_charge_e": -0.2, "bader_charges_e": {"N1": -0.63, "H2": 0.37, "N3": -0.64, "H4": 0.36, "H5": 0.34}, "work_function_eV": {"the_layer_alone": 4.05, "with_it": 3.91}, "wavenumbers_cm-1": "76 135 232 262 386 447 707 842 1074 1178 1383 1579 3214 3325 3347", "to_the_nearest_spectators_Å": ["H2–H(l) 2.47", "N3–H(l) 3.05", "H5–H(l) 3.67"], "structure_Å": "N1 0.00 0.00 1.47; H2 -0.66 -0.16 2.24; N3 1.28 0.25 2.06; H4 1.94 0.34 1.27; H5 1.25 1.16 2.54; Rh(s) -0.72 1.21 -0.02; Rh(s) -0.17 -1.39 -0.02; H(l) -2.00 1.89 2.56; H(l) 3.45 -1.87 1.80; H(l) 1.88 4.66 1.60"}, "notes": ["Some of the clean face's values are from a cell of another width."], "run_times": ["a search for a fragment's layers with the learned potential PET-MAD (250 atoms): 10,582 s on 16 vCPUs (AMD EPYC).", "anneals by molecular dynamics, and relaxations with a learned potential, and not DFT (159 atoms): 96 s on one shared H100.", "relaxations with a learned potential, and not DFT, 2 runs (159 to 164 atoms): 2 s each on one shared H100.", "rev-vdW-DF2 relaxation of a slab in our DFT code, 8 runs (159 to 164 atoms): 344 to 1,349 s each on 16 vCPUs (AMD EPYC, Intel Xeon).", "rev-vdW-DF2 single point on a slab in our DFT code, with a search for lower electronic states, 4 runs (159 to 164 atoms): 113 to 1,054 s each on 16 vCPUs (AMD EPYC, Intel Xeon).", "a search for a fragment's poses with the learned potential PET-MAD (125 atoms): 307 s on 16 vCPUs (AMD EPYC).", "a search for a fragment's poses among spectators with the learned potential PET-MAD (164 atoms): 1,141 s on 16 vCPUs (Intel Xeon).", "r²SCAN+rVV10 single point on a slab in our DFT code, with a search for lower electronic states, 2 runs (159 to 164 atoms): 319 to 660 s each on 16 vCPUs (AMD EPYC, Intel Xeon).", "optB88-vdW single point on a slab in our DFT code, with a search for lower electronic states, 2 runs (159 to 164 atoms): 123 to 204 s each on 16 vCPUs (AMD EPYC, Intel Xeon).", "RPBE single point on a slab in our DFT code, with a search for lower electronic states, 2 runs (159 to 164 atoms): 95 to 156 s each on 16 vCPUs (AMD EPYC, Intel Xeon).", "rev-vdW-DF2 force constants of an adsorbate by finite differences in our DFT code (164 atoms): 1,328 s on 16 vCPUs (AMD EPYC)."]}